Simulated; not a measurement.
{"formula": "Ba2Ag2Br", "space_group": "R-3m", "property": "orbital make-up of the electronic states", "method": {"name": "r²SCAN+rVV10, with Löwdin's projections of the states", "program": "our DFT code", "known_error": "In our tests on 61 crystals, our DFT code and VASP agreed within 0.05 eV on a centre and 1 point on a share nine times in ten, but another choice of orbitals often changes a share by 10 to 60% of itself, and typically moves a centre by 0.1 eV, or by 0.3 for an early metal's d and 0.7 for a metal's p."}, "notes": ["Our DFT code projects the states on free atoms' orbitals, made orthogonal by Löwdin's method, and our own script averages over energy, so counts and shares are approximate.", "A shell's centre is the mean energy of the middle 80% of its filled states, over all its element's atoms, and its marks are the means around their 10% and 90% points. Its count includes its share of the bonds, so a formally empty shell has one too.", "Energies are from the Fermi level, and states are counted down to −12 eV, or −17 for Ba 5p and Br 4p. A shell may have gaps between its marks, so its centre is a mean and needn't be a level. Weight in a distant band can pull a mark far out, and the centre too.", "Densities of states are of both spins, and are converged to about 5%, except beside narrow peaks and in dips. Those at the Fermi level are averaged over about 0.1 eV, so beside a steep edge they take in its tail.", "The rest of the states lies in shells that aren't named, such as most elements' outer s, or in no orbital, as between the atoms. Most metals' empty p shells aren't projected on, so their neighbours' counts and shares take in part of that weight.", "The empty d shell of Ba is projected on for the shares, and not for the counts.", "The d shell of Ba is wide enough to take in part of the neighbours' states, so its weight at the Fermi level can be too high.", "These states are calculated without spin–orbit coupling, which would split Ba 5p and Br 4p."], "structure": {"cell": {"a": 4.722, "c": 26.158}, "sites": [["Ba", "6c", 0, 0, 0.4172], ["Ag", "6c", 0, 0, 0.1687], ["Br", "3a", 0, 0, 0]], "relaxed_in": "r²SCAN+rVV10", "starting_structure": "a calculated one from the Alexandria database"}, "values": {"filled_shells": {"Ba 5p": {"electrons_per_atom": 6.0, "centre_eV": -14.75, "lower_mark_eV": -14.9, "upper_mark_eV": -14.6}, "Ag 4d": {"electrons_per_atom": 9.9, "centre_eV": -5.1, "lower_mark_eV": -5.9, "upper_mark_eV": -4.2}, "Br 4p": {"electrons_per_atom": 5.8, "centre_eV": -5.75, "lower_mark_eV": -6.0, "upper_mark_eV": -5.4}}, "states_at_the_fermi_level_per_eV_per_atom": 0.7, "mean_states_per_eV_per_atom_in_ranges_from_the_fermi_level": {"−1.5 to 0 eV": 0.28, "−0.3 to 0 eV": 0.62, "0 to 0.3 eV": 0.6, "0 to 1.5 eV": 0.84}, "shares_at_the_fermi_level_percent": {"Ba 5d": 61, "Br 4p": 2, "Ag 4d": 2, "the rest": 34}, "states_at_the_fermi_level_per_eV_per_atom_of_its_element": {"Ba 5d": 1.08, "Ag 4d": 0.037, "Br 4p": 0.087}}, "ground_state": {"method": "r²SCAN+rVV10", "program": "our DFT code", "energy_above_hull_meV_per_atom": 12, "magnetic_order": "none"}, "notes_on_the_results": {"notes": ["Within 1.5 eV of the Fermi level the density of states, per eV and atom and averaged over about 0.1 eV, is highest (1.20) at +0.75 eV. It stays above half of that from +0.33 to +1.43 eV. Within 1.5 eV of the Fermi level it is lowest (0.056) at −0.45 eV."]}, "run_times": {"this_property": ["Our DFT code, r²SCAN+rVV10 single point with density of states, 2 runs (5 atoms, 9×9×9 k-mesh, 16×16×16 k-mesh for the density of states): 22 to 27 s each on 16 vCPUs (Intel Xeon).", "Of these, the runs added for the analysis of the shells (methods run: r²SCAN+rVV10) used 7.2 vCPU-minutes.", "Of these, the runs added for the analysis of the Fermi level (methods run: r²SCAN+rVV10) used 5.9 vCPU-minutes.", "A calculation may also rest on runs that weren't added for it."]}}